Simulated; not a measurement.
{"formula": "La3AsO3", "space_group": "C2/m", "property": "surface energy and band edges", "of": {"face": "(1 0 0)", "termination": "O, with La at 0.61 Å beneath it as cut"}, "method": {"name": "r²SCAN on a slab, with HSE06 for the band edges that are marked so", "program": "dft", "known_error": "In our tests on ten faces, ionisation energies were on average 0.4 eV off in HSE06 and 0.8 in r²SCAN, and up to 1.1 and 1.7 too low (MgO), and seven faces' affinities 0.3 and 0.4 eV off on average, and up to 0.9 and 1.2; the surface energy is untested."}, "notes": ["The band edges are the crystal's own, and leave out the face's states in the gap.", "The cut breaks 8.2 La–As (3.53 Å) and 4.1 La–O (2.33 Å) bonds per nm², besides 6.1 La–La (3.86 to 3.94 Å) contacts, for the two new faces together.", "The slab is bare and stoichiometric. A learned potential (PET-OMat) chose its cut and starting positions, from which r²SCAN relaxed it, with its middle held. A reconstruction may have been missed.", "The remaining notes are on the crystal's structure and ground state.", "The gap in r²SCAN is typically 20 to 30% too narrow, by our tests."], "structure": {"cell": {"a": 13.771, "b": 4.002, "c": 12.224, "beta": 118.62}, "sites": [["La", "4i", 0.1158, 0, 0.4491], ["La", "4i", 0.1271, 0, 0.8874], ["La", "4i", 0.3405, 0, 0.7902], ["As", "4i", 0.3749, 0, 0.317], ["O", "4i", 0.0657, 0, 0.2082], ["O", "4i", 0.3114, 0, 0.587], ["O", "4i", 0.3384, 0, 0.9902]], "relaxed_in": "r²SCAN", "starting_structure": "a calculated one from the Open Quantum Materials Database", "slab": {"atoms": 42, "thickness_A": 18.1, "surface_cell": {"a": 4.0, "b": 12.22, "gamma": 90.0}}}, "values": {"surface_energy_J_per_m2": 0.64, "ionisation_energy_eV": 2.73, "electron_affinity_eV": 1.42, "ionisation_energy_hse06_eV": 2.86, "electron_affinity_hse06_eV": 1.17, "gap_at_face_eV": 1.17, "filled_surface_states_above_valence_top_eV": 0.14, "tensile_surface_stress_averaged_over_directions_N_per_m": 1.0, "outer_atoms_move_out_from_slab_middle_A": {"O": -0.05}}, "ground_state": {"method": "r²SCAN", "program": "dft", "energy_above_hull_meV_per_atom": 26, "magnetic_order": "none"}, "run_times": {"this_property": ["The learned potential PET-OMat, first guess at the structure, which DFT may not use (14 atoms): 11 s on 4 vCPUs (AMD EPYC).", "The learned potential PET-OMat, screening and relaxations of candidate slabs, 3 runs (at most 128 atoms): from 31 s (1 face) to 6.0 min (17 faces) on 16 vCPUs (AMD EPYC), summing to 8.0 min.", "r²SCAN relaxation in a fixed cell, 7 runs (cell with vacuum): from 11 s (14 atoms, 16 k-points, 5 steps) to 3.9 min (84 atoms, 18 k-points, 7 steps) on 16 vCPUs (Intel Xeon), summing to 8.7 min.", "r²SCAN single point, 6 runs: from 23 s (28 atoms, 3 k-points, cell with vacuum) to 81 s (28 atoms, 10 k-points, cell with vacuum) on 4 vCPUs (Intel Xeon), summing to 5.0 min.", "r²SCAN single point, 6 runs: from 23 s (56 atoms, 5 k-points, cell with vacuum) to 6.5 min (84 atoms, 42 k-points, cell with vacuum) on 16 vCPUs (Intel Xeon), summing to 12 min.", "r²SCAN single point with band energies, 3 runs (cell with vacuum): from 47 s (42 atoms, 10 k-points, bands at 21 k-points) to 8.4 min (84 atoms, 42 k-points, bands at 15 k-points) on 16 vCPUs (Intel Xeon), summing to 10 min.", "r²SCAN single point with band energies, 2 runs (14 atoms, bands at 1 k-point): 16 s (30 k-points) and 19 s (54 k-points) on 4 vCPUs (Intel Xeon).", "HSE06 single point with band energies (14 atoms, 54 k-points, bands at 1 k-point): 49 s on 16 vCPUs (Intel Xeon).", "HSE06 single point, 3 runs (cell with vacuum): from 28 s (28 atoms, 3 k-points) to 5.5 min (56 atoms, 5 k-points) on 16 vCPUs (Intel Xeon), summing to 6.7 min.", "Together these used 13 vCPU-hours.", "These runs were for 3 cuts of its faces together."]}}